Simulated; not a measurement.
{"formula": "Ca4OCl6", "space_group": "P6_3mc", "property": "second-order optical susceptibility", "method": {"name": "r²SCAN perturbation theory to third order, for the electrons at low frequency with the ions held", "program": "The DFT code, with our own scripts for the figures over directions", "known_error": "In our tests on 17 crystals with gaps over 1.5 eV in r²SCAN, a main entry was typically 15% from the one measured with infrared light and at worst 3 times it, in NaNO₂, and small entries were far rougher."}, "notes": ["The response has local fields but no excitons, and keeps r²SCAN's own gap, which is about 6.1 eV on its k-mesh, though a mesh can miss the band edges.", "d is half of χ⁽²⁾, in Voigt's notation with x along a and z along c. Symmetry, and Kleinman's at low frequency, gives the entries that aren't listed, and all change sign in the inverted crystal.", "A powder's d is Kurtz and Perry's root mean square over orientations, which ignores phase matching. The largest d is a size, without its sign.", "Miller's ratio is the powder's d over the cube of the mean linear susceptibility.", "The remaining notes are on the crystal's structure and ground state.", "The gap of a halide in r²SCAN is typically 25 to 35% too narrow, by our tests."], "structure": {"cell": {"a": 9.055, "c": 6.849}, "sites": [["Ca", "2b", "1/3", "2/3", 0], ["Ca", "6c", 0.1985, 0.8015, 0.4267], ["O", "2b", "1/3", "2/3", 0.3209], ["Cl", "6c", 0.1372, 0.8628, 0.0425], ["Cl", "6c", 0.4635, 0.5365, 0.7178]], "relaxed_in": "r²SCAN", "starting_structure": "a calculated one from the Materials Project"}, "values": {"powder_d_pm_per_V": 0.14, "largest_d_with_pump_and_harmonic_polarised_alike_pm_per_V": 0.15, "light_polarised_for_that_d": "at θ = 60° from z, at any φ", "d_pm_per_V": {"d31": 0.15, "d33": -0.14}, "refractive_indices_for_light_polarised": {"across c": 1.755, "along c": 1.765}, "miller_ratio_pm_per_V": 0.016}, "ground_state": {"method": "r²SCAN", "program": "dft", "energy_above_hull_meV_per_atom": 0, "magnetic_order": "none"}, "run_times": {"this_property": ["r²SCAN DFPT Raman tensors and χ⁽²⁾ with their ground state (22 atoms, 12 k-points, further k-points of its own for the field's response): 68 s on 16 vCPUs (AMD EPYC)."]}}